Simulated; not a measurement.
{"formula": "ScHfAu4", "space_group": "P4/mmm", "property": "Bader charges", "method": {"name": "r²SCAN, with Bader's analysis of the density", "program": "our DFT code", "known_error": "In our tests on over 100 crystals, our DFT code's and VASP's mean charges of an element differed by 0.01 e in the median, and by about 0.3 e at most, in perchlorates, where our DFT code's match a calculation with all the electrons."}, "notes": ["A Bader charge is not an oxidation state: in a salt it's usually smaller, and in an alloy it also counts how the atoms share the space.", "Our own script averages the atoms' charges, and gives any maximum of the density on a bond between two like atoms of a non-metal or metalloid to those atoms.", "Electrons between the atoms, as in an electride, count as an atom's unless the density has a maximum there.", "The values leave out spin–orbit coupling."], "structure": {"cell": {"a": 3.551, "c": 8.709}, "sites": [["Sc", "1a", 0, 0, 0], ["Hf", "1d", 0.5, 0.5, 0.5], ["Au", "2g", 0, 0, 0.3348], ["Au", "2h", 0.5, 0.5, 0.165]], "relaxed_in": "r²SCAN", "starting_structure": "a calculated one from the Open Quantum Materials Database"}, "values": {"mean_charges_e": {"Sc": 1.71, "Hf": 1.9, "Au": -0.9}, "mean_basin_volumes_Å3": {"Sc": 10.2, "Hf": 12.9, "Au": 21.7}}, "ground_state": {"method": "r²SCAN", "program": "our DFT code", "energy_above_hull_meV_per_atom": 8, "magnetic_order": "none"}, "notes_on_the_results": {"notes": ["The remaining notes are on the crystal's structure and ground state.", "The crystal lies 8 meV per atom above another structure of this formula, one built by analogy with a form of MgHfAu₄, in space group C2/m."]}, "run_times": {"this_property": ["Our DFT code, r²SCAN single point with Bader charges (6 atoms, 784 k-points): 29 s on 4 vCPUs (Intel Xeon)."]}}